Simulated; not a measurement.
{"formula": "BaZnAm2S5", "space_group": "I4/mcm", "property": "orbital make-up of the electronic states", "method": {"name": "r²SCAN, with Löwdin's projections of the states", "program": "our DFT code", "known_error": "In our tests on 61 crystals, our DFT code and VASP agreed within 0.05 eV on a centre and 1 point on a share nine times in ten, but another choice of orbitals often changes a share by 10 to 60% of itself, and typically moves a centre by 0.1 eV, or by 0.3 for an early metal's d and 0.7 for a metal's p."}, "notes": ["Our DFT code projects the states on free atoms' orbitals, made orthogonal by Löwdin's method, and our own script averages over energy, so counts and shares are approximate.", "A shell's centre is the mean energy of the middle 80% of its filled states, over all its element's atoms, and its marks are the means around their 10% and 90% points. Its count includes its share of the bonds, so a formally empty shell has one too.", "In our tests against measurement (in arXiv:1505.05245 and arXiv:2007.11150), r²SCAN put the d states of Zn and Cd 1.6 to 3.2 eV too high.", "Energies are from the Fermi level, and states are counted down to −12 eV, or −17 for Ba 5p, Zn 3d, Am 6d and S 3p. A shell may have gaps between its marks, so its centre is a mean and needn't be a level. Weight in a distant band can pull a mark far out, and the centre too.", "In reality the 5f states of Am are much changed by spin–orbit coupling and by correlation, which are left out, so their figures are only a rough guide.", "Densities of states are of both spins, and are converged to about 5%, except beside narrow peaks and in dips. Those at the Fermi level are averaged over about 0.1 eV, so beside a steep edge they take in its tail.", "The rest of the states lies in shells that aren't named, such as most elements' outer s, or in no orbital, as between the atoms. Most metals' empty p shells aren't projected on, so their neighbours' counts and shares take in part of that weight.", "The empty d shell of Ba is projected on for the shares, and not for the counts.", "The d shells of Ba and Am are wide enough to take in part of the neighbours' states, so their weight in the filled states and at the Fermi level can be too high.", "These states are calculated without spin–orbit coupling, which would split Ba 5p.", "The remaining notes are on the crystal's structure and ground state.", "Nearly all the compounds of Am from which the hull is built are copies of like elements' compounds, so a missing competing phase is likelier than usual.", "A partly filled 5f shell has several states in r²SCAN, and a calculation can end in one that is up to 0.1 eV per atom above the lowest, with another gap and another ranking of the magnetic orders. In our tests against measurement, r²SCAN bound trivalent americium too weakly, by about 0.8 eV for each Am atom, and tetravalent by 0.4. So it can make americium divalent where it really isn't.", "The ground state's moments on americium are the spins alone, without the orbital moments that spin–orbit coupling brings. In trivalent americium, the usual kind, the orbital moment cancels the spin, so americium may really have no moment.", "r²SCAN puts the filled 5f levels of americium too high and the empty ones too low, which can close a gap, and then makes its magnetic order unreliable.", "r²SCAN can give a metal moments that are too large, or that the real one lacks, and can choose the wrong order."], "caution": "The crystal's structure or ground state is in some doubt; see the notes after the results.", "values": {"filled_shells": {"Ba 5p": {"electrons_per_atom": 6.0, "centre_eV": -12.55, "lower_mark_eV": -13.2, "upper_mark_eV": -11.8}, "Zn 3d": {"electrons_per_atom": 10.0, "centre_eV": -6.83, "lower_mark_eV": -6.9, "upper_mark_eV": -6.2}, "Am 6d": {"electrons_per_atom": 2.0, "centre_eV": null, "lower_mark_eV": null, "upper_mark_eV": -1.4}, "Am 5f": {"electrons_per_atom": 6.4, "centre_eV": -0.81, "lower_mark_eV": -1.9, "upper_mark_eV": -0.3}, "S 3p": {"electrons_per_atom": 4.8, "centre_eV": -2.46, "lower_mark_eV": -4.4, "upper_mark_eV": -0.9}}, "states_at_the_fermi_level_per_eV_per_atom": 0.62, "mean_states_per_eV_per_atom_in_ranges_from_the_fermi_level": {"−1.5 to 0 eV": 1.24, "−0.3 to 0 eV": 0.84, "0 to 0.3 eV": 0.58, "0 to 1.5 eV": 0.15}, "shares_at_the_fermi_level_percent": {"Am 5f": 67, "S 3p": 27, "Am 6d": 2, "Ba 5d": 1, "the rest": 2}, "states_at_the_fermi_level_per_eV_per_atom_of_its_element": {"Ba 5d": 0.043, "Zn 3d": 0.013, "Am 6d": 0.057, "Am 5f": 1.88, "S 3p": 0.31}}, "structure": {"cell": {"a": 7.779, "c": 13.682}, "sites": [["Ba", "4a", 0, 0, 0.25], ["Zn", "4b", 0, 0.5, 0.25], ["Am", "8h", 0.1641, 0.6641, 0], ["S", "4c", 0, 0, 0], ["S", "16l", 0.1509, 0.6509, 0.3654]], "relaxed_in": "r²SCAN", "starting_structure": "a guess, made by putting other elements into another crystal's structure, with its cell estimated from like compounds, by learned potentials and a fit to DFT's volumes"}, "ground_state": {"method": "r²SCAN", "program": "our DFT code", "energy_above_hull_meV_per_atom": 44, "magnetic_order": "ferromagnetic"}, "notes_on_the_results": {"notes": ["Part of Am 6d lies far down, among the s bands, which pull its lower mark down to −12.6 eV, and can pull its centre too, which comes out at −4.98 eV, so neither is given as a value.", "Within 1.5 eV of the Fermi level the density of states, per eV and atom and averaged over about 0.1 eV, is highest (1.97) at −0.55 eV. It stays above half of that from −0.97 to −0.28 eV. Within 1.5 eV of the Fermi level it is lowest (0.000) at +1.10 eV.", "The remaining notes are on the crystal's structure and ground state.", "Spin–orbit coupling takes the ground state's density of states at the Fermi level from 0.62 to 0.92 per eV per atom. So large a change may come from a sharp peak, and is then unreliable."]}, "run_times": {"this_property": ["Our DFT code, r²SCAN single point with density of states, 2 runs (18 atoms, 6×6×6 k-mesh, 10×10×10 k-mesh for the density of states, spin-polarised): 3.1 to 3.6 min each on 16 vCPUs (Intel Xeon).", "Of these, the runs added for the analysis of the shells (methods run: r²SCAN) used 58 vCPU-minutes.", "Of these, the runs added for the analysis of the Fermi level (methods run: r²SCAN) used 49 vCPU-minutes.", "A calculation may also rest on runs that weren't added for it."]}}